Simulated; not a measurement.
{"formula": "HfCrP", "space_group": "Pnma", "property": "vacancy", "of": {"defect": "Hf vacancy", "charge": 0}, "method": {"name": "r²SCAN supercell, relaxed in a fixed cell", "program": "dft", "known_error": "In 25 pure metals the vacancy's energy was 0.3 eV from the measured one on average and up to 1.1 eV off; no alloy or metallic compound was checked, and of magnetic compounds only two oxides, whose O vacancies were 0.3 and 0.9 eV too high."}, "notes": ["It is in an antiferromagnetic supercell of 48 atoms that repeats every 9.7 Å.", "In the compound the chemical potential of Hf is at most its element's, and wherever it is lower, the vacancy costs less by as much.", "The values leave out spin–orbit coupling.", "The remaining notes are on the crystal's structure and ground state.", "r²SCAN puts the magnetic metals Cr, Fe and Co too low in energy beside many of their compounds, so one that has been made can seem unstable, most of all where that element is among its competing phases.", "r²SCAN can give a metal moments that are too large, or that the real one lacks, and can choose the wrong order."], "structure": {"cell": {"a": 6.36, "b": 3.693, "c": 7.58}, "sites": [["Hf", "4c", 0.0289, 0.25, 0.173], ["Cr", "4c", 0.1379, 0.25, 0.5568], ["P", "4c", 0.2665, 0.25, 0.865]], "relaxed_in": "r²SCAN", "starting_structure": "a calculated one from the Materials Cloud three-dimensional crystals database, as copied in the data set Massive Atomic Diversity"}, "values": {"formation_energy_with_its_atom_put_in_its_element_eV": 2.89, "the_same_with_no_atom_moved_eV": 3.02, "element_as": "hcp Hf (space group P6_3/mmc)", "change_of_net_moment_muB": 0.5}, "ground_state": {"method": "r²SCAN", "program": "dft", "energy_above_hull_meV_per_atom": 11, "magnetic_order": "antiferromagnetic"}, "notes_on_the_results": {"notes": ["Relaxing moves the nearest atoms: 5 P by 0.04 Å inwards on average; 6 Cr by under 0.01 Å on average.", "A learned potential (PET-OMat) gave DFT its first guess, and found no other low minimum by pushing the atoms around this vacancy."]}, "run_times": {"this_property": ["The learned potential PET-OMat, relaxations of a supercell with a vacancy (47 atoms, 1 defect position): 35 s on 16 vCPUs (AMD EPYC).", "r²SCAN relaxation in a fixed cell, 2 runs (3×3×3 k-mesh, spin-polarised): 80 s (47 atoms, 5 steps) and 2.2 min (48 atoms, 4 steps) on 16 vCPUs (AMD EPYC).", "r²SCAN single point, 3 runs (spin-polarised): from 45 s (12 atoms, 864 k-points) to 5.5 min (47 atoms, 6×6×6 k-mesh) on 16 vCPUs (AMD EPYC), summing to 7.2 min.", "r²SCAN single point (12 atoms, 108 k-points, spin-polarised): 35 s on 4 vCPUs (AMD EPYC).", "Together these used 3.1 vCPU-hours.", "Its runs, timed or not, include those on the perfect crystal, but not any shared ones behind its element's energy."]}}